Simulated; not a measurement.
{"formula": "Y2AgCuO4", "space_group": "P-6m2", "property": "surface energy and band edges", "of": {"face": "(1 0 -1 0)", "terminations": ["AgO2, with 2 Y at 1.02 Å beneath it as cut", "CuO2, with 2 Y at 1.02 Å beneath it as cut"]}, "method": {"name": "r²SCAN on a slab, with HSE06 for the band edges that are marked so", "program": "dft", "known_error": "In our tests on ten faces, ionisation energies were on average 0.4 eV off in HSE06 and 0.8 in r²SCAN, and up to 1.1 and 1.7 too low (MgO), and seven faces' affinities 0.3 and 0.4 eV off on average, and up to 0.9 and 1.2; the surface energy is untested."}, "notes": ["The band edges are the crystal's own, and leave out the face's states in the gap, which either side may hold.", "The cut breaks 9.6 Y–O (2.28 Å) bonds per nm², for the two new faces together.", "The slab's two sides differ, so its energy and stress are their means, and any pair of numbers is in the order of the terminations.", "The slab is bare and stoichiometric. A learned potential (PET-OMat) chose its cut and starting positions, from which r²SCAN relaxed it, with its middle held. A reconstruction may have been missed.", "The remaining notes are on the crystal's structure and ground state.", "r²SCAN binds monovalent Cu in oxides too weakly against divalent Cu and the metal, by about 0.1 eV for each Cu atom in our test against measurement. So it makes Cu₂O unstable against CuO and Cu, though the real one is stable.", "r²SCAN puts Cu's and Ag's filled d levels too high, so such a compound's gap is typically 0.8 to 1.5 eV too narrow, and can close."], "values": {"mean_surface_energy_J_per_m2": 0.86, "ionisation_energy_eV": [4.91, 4.99], "electron_affinity_eV": [2.55, 2.62], "ionisation_energy_hse06_eV": [5.54, 5.66], "electron_affinity_hse06_eV": [2.13, 2.25], "filled_surface_states_above_valence_top_eV": 0.28, "mean_tensile_surface_stress_averaged_over_directions_N_per_m": 0.3, "outer_atoms_move_out_from_slab_middle_A": [{"Ag": -0.18, "O": -0.15}, {"Cu": -0.14, "O": -0.12}]}, "structure": {"cell": {"a": 3.518, "c": 11.87}, "sites": [["Ag", "1a", 0, 0, 0], ["Y", "2h", "1/3", "2/3", 0.2607], ["Cu", "1f", "2/3", "1/3", 0.5], ["O", "2g", 0, 0, 0.1734], ["O", "2i", "2/3", "1/3", 0.3476]], "relaxed_in": "r²SCAN", "starting_structure": "a calculated one from the Open Quantum Materials Database", "slab": {"atoms": 48, "thickness_A": 18.3, "surface_cell": {"a": 3.52, "b": 11.87, "gamma": 90.0}}}, "ground_state": {"method": "r²SCAN", "program": "dft", "energy_above_hull_meV_per_atom": 76, "magnetic_order": "none"}, "run_times": {"this_property": ["The learned potential PET-OMat, first guess at the structure, which DFT may not use (8 atoms): 10 s on 4 vCPUs (AMD EPYC).", "The learned potential PET-OMat, screening and relaxations of candidate slabs, 3 runs (at most 128 atoms): from 35 s (1 face) to 11 min (13 faces) on 16 vCPUs (AMD EPYC), summing to 14 min.", "r²SCAN single point, 9 runs (cell with vacuum): from 11 s (64 atoms, 2 k-points) to 2.6 min (48 atoms, 80 k-points) on 16 vCPUs (AMD EPYC), summing to 7.2 min.", "r²SCAN single point, 9 runs: from 13 s (8 atoms, 96 k-points) to 2.9 min (8 atoms, 1,760 k-points) on 4 vCPUs (AMD EPYC), summing to 6.1 min.", "r²SCAN relaxation in a fixed cell, 5 runs (cell with vacuum): from 21 s (32 atoms, 10 k-points, 5 steps) to 76 s (96 atoms, 6 k-points, 5 steps) on 16 vCPUs (AMD EPYC), summing to 3.7 min.", "r²SCAN relaxation in a fixed cell (16 atoms, 15 k-points, cell with vacuum, 5 steps): 26 s on 4 vCPUs (AMD EPYC).", "r²SCAN single point with band energies, 3 runs (cell with vacuum): from 43 s (32 atoms, 40 k-points, bands at 28 k-points) to 2.8 min (96 atoms, 6 k-points, bands at 17 k-points) on 16 vCPUs (AMD EPYC), summing to 4.2 min.", "r²SCAN single point with band energies, 2 runs (8 atoms, bands at 1 k-point): 7 s (98 k-points) and 7 s (72 k-points) on 4 vCPUs (AMD EPYC).", "HSE06 single point with band energies (8 atoms, 98 k-points, bands at 3 k-points): 17 s on 16 vCPUs (AMD EPYC).", "HSE06 single point, 3 runs (cell with vacuum): from 23 s (16 atoms, 15 k-points) to 90 s (32 atoms, 8 k-points) on 16 vCPUs (AMD EPYC), summing to 3.0 min.", "Together these used 9.1 vCPU-hours.", "These runs were for 4 cuts of its faces together."]}}